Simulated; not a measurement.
{"formula": "Er2CrS4", "space_group": "Pca2_1", "property": "magnetic ordering temperature, exchange couplings and magnons", "method": {"name": "r²SCAN fit to collinear orders' energies, with a classical Monte Carlo", "program": "Our DFT code and UppASD 6.0.2", "known_error": "On insulators in our tests, it came within a quarter of the measured ordering temperature for 8 of 17, and was mostly too high."}, "notes": ["These values belong to the calculated collinear order, which may well not be the real one, and another order would have others.", "The couplings are from the energies of collinear orders, with the relaxed crystal held. 20 runs were made, in cells of up to 112 atoms. The k-meshes have 8 to 16 points.", "The magnons are from linear spin-wave theory without anisotropy.", "The Curie–Weiss temperature is much rougher than an ordering temperature, and can have the wrong sign where couplings compete.", "A coupling's neighbours are the number of such pairs that an atom of its first site has, on average.", "With the same couplings, quantum spins S would have mean-field and Curie–Weiss temperatures (S + 1)/S times as large as these classical ones.", "For Cr, Mn, Fe and Ni, r²SCAN's couplings are about 1.2 to 2.2 times too strong (judging by Alaei et al., arXiv:2504.15764). Classical spins order too low, which partly hides that in the temperature.", "An element's sites are numbered as they come in the structure.", "The remaining notes are on the crystal's structure and ground state.", "Er is calculated as trivalent, with its 4f electrons held in the core, so their moment and levels are left out. Its PAW file is pslibrary's, regenerated with an added f projector that was set by agreement with VASP.", "r²SCAN can choose the wrong magnetic order, or give one to a crystal that really has none.", "r²SCAN puts the magnetic metals Cr, Fe and Co too low in energy beside many of their compounds, so this crystal's energy above the hull may be too high."], "caution": "Some of these results are doubtful; see the notes after them.", "structure": {"cell": {"a": 12.497, "b": 7.452, "c": 12.477}, "sites": [["Er", "4a", 0.1076, 0.1132, 0], ["Er", "4a", 0.1286, 0.6146, 0.3608], ["Er", "4a", 0.1343, 0.8649, 0.6963], ["Er", "4a", 0.135, 0.3649, 0.693], ["Cr", "4a", 0.11, 0.6149, 0.9932], ["Cr", "4a", 0.1272, 0.1166, 0.3637], ["S", "4a", 0.0087, 0.1166, 0.8081], ["S", "4a", 0.0287, 0.6151, 0.5551], ["S", "4a", 0.0266, 0.6173, 0.8171], ["S", "4a", 0.0513, 0.1168, 0.5476], ["S", "4a", 0.2095, 0.1138, 0.1873], ["S", "4a", 0.2116, 0.6157, 0.1638], ["S", "4a", 0.2253, 0.8543, 0.9146], ["S", "4a", 0.2386, 0.3508, 0.9081]], "relaxed_in": "r²SCAN", "starting_structure": "a measured one from the Crystallography Open Database"}, "values": {"neel_temperature_without_4f_moments_K": 105, "mean_field_temperature_without_4f_moments_K": 338, "curie_weiss_temperature_without_4f_moments_K": 316, "model_keeps_the_order": true, "magnon_bandwidth_meV": 80, "fastest_magnon_speed_km_per_s": 4.9, "slowest_magnon_speed_km_per_s": 0.98, "mean_spins_with_what_they_induce_μB": {"Cr1": 4.0, "Cr2": 4.0}, "chief_couplings": [{"pair": "Cr1–Cr2", "distance_Å": 3.92, "neighbours": 1, "spins": "opposed", "J_meV": -2.8}, {"pair": "Cr1–Cr2", "distance_Å": 5.21, "neighbours": 1, "spins": "parallel", "J_meV": 35.2}, {"pair": "Cr1–Cr2", "distance_Å": 5.23, "neighbours": 1, "spins": "parallel", "J_meV": 41.8}, {"pair": "Cr1–Cr2", "distance_Å": 7.86, "neighbours": 1, "spins": "parallel", "J_meV": 0.8}, {"pair": "Cr1–Cr1", "distance_Å": 7.03, "neighbours": 2, "spins": "parallel", "J_meV": 0.34}, {"pair": "Cr1–Cr1", "distance_Å": 7.45, "neighbours": 2, "spins": "parallel", "J_meV": 4.3}, {"pair": "Cr2–Cr2", "distance_Å": 7.21, "neighbours": 2, "spins": "parallel", "J_meV": 0.42}, {"pair": "Cr2–Cr2", "distance_Å": 7.45, "neighbours": 2, "spins": "parallel", "J_meV": 1.7}]}, "ground_state": {"method": "r²SCAN", "program": "our DFT code", "energy_above_hull_meV_per_atom": 24, "magnetic_order_without_4f_moments": "antiferromagnetic"}, "notes_on_the_results": {"notes": ["They are fitted to E = −Σ J e·e over pairs of unit vectors, so a positive J favours parallel spins. There are 15 couplings, out to 7.9 Å, which take in those of longer bonds. Of the couplings, 7 are too small to tell from none, and taken as none. The fit misses the energies by 0.20 meV per spin, where those energies span 81 meV per spin. The 4f spins of Er are left out, since those electrons are held in the core. So these results are for the other spins alone. In the real crystal the 4f spins couple to those, which can change the order, its temperature and its magnons, most where the other spins' own couplings are weak.", "All of one atom's couplings add up to: Cr1 +89.8, Cr2 +84.7 meV. In such a sum each counts as positive where it favours this order. In the model, parallel spins lie 2.8 meV per spin above this order, with the structure held.", "In the model this order is stable against every small turn, so no spiral, canting or other order lies lower.", "In one direction its order has next to no stiffness, since its layers or chains are hardly coupled or since couplings cancel, and a lone layer or chain of such spins never quite orders. So the Monte Carlo's figure is only an estimate: the temperature at which the order spreads across the finite sample that was simulated, or across one of its layers. Whether and where the real crystal orders would depend on its anisotropy and on quantum fluctuations, which are left out.", "The remaining notes are on the crystal's structure and ground state.", "Calculated moments can open a gap as narrow as this crystal's in one that is really a metal, as r²SCAN's do in TaSe₂, though a real gap may also be wider."]}, "run_times": {"this_property": ["Our DFT code, r²SCAN single point, 20 runs (spin-polarised): from 32 s (56 atoms, 16 k-points) to 3.4 min (112 atoms, 8 k-points) on 16 vCPUs (Intel Xeon), summing to 29 min.", "UppASD, classical Heisenberg Monte Carlo temperature scan with the model's ground state and spin waves (8 spins and 32 couplings per cell, supercells of some thousands of spins): 23 s on 16 vCPUs (Intel Xeon).", "Together these used 7.7 vCPU-hours."]}}